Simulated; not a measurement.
{"material": "amorphous SiO₂/largely crystalline HfO₂ with an oxide layer of 50% Lu and 50% P", "family": "dipole layers between amorphous silica and largely crystalline hafnia", "design": {"dopant": "P", "codopant": "Lu", "share": 50}, "added_cations_1e14_per_cm2": {"Lu": 3.63, "P": 3.63}, "method": "Learned potentials made this structure. NEP89 quenched the two films, and PET-MAD relaxed them, and then, with every mass set to 25 u, melted the middle of the stack at 5000 K, held it at 3200 K for 4.5 ps, cooled it to 1400 K in 9 ps and then to 100 K, and relaxed it. r²SCAN at 500 eV (PAW, Γ point, dipole correction) then relaxed it for up to 12 steps, towards 0.12 eV/Å. Atoms tagged 0 stayed where the potentials put them, and those tagged 2 moved as one body. The undoped stacks' and crystalline oxides' values were calculated beforehand in the DFT code, with the same PAW files. A threshold shift is the vacuum step of a blank, which is the same stack with a layer of HfO₂, less this stack's. In trials with P alone, no chain of bonds joined the silica to the hafnia in 3 of 16 cells. The shift of such a cell is that of two separate faces with the oxide between them, and not of a bonded gate stack.", "check_against_measurements": "This method missed its check: for six elements, differences between mean shifts were 0.32 V off, where 0.25 was allowed and predicting no change gives 0.44. That supports a large change's direction, and not its size. The other quantities are unchecked. No measured shift was compared for Lu. No measured shift was compared for P.", "limits": "There is no silicon channel, gate metal or fixed charge, and the layer was put at the interface by hand. The potentials have no explicit long-range electrostatics. PET-MAD's energies favour large dipoles more than r²SCAN's do, so it probably exaggerates differences between layers. The slab's free faces can set its gap. The melt's height is fixed by an assumed volume for each oxide, which the added thickness mostly repeats.", "note": "This is one small glass. Its step scatters from glass to glass by 0.6 to 1.2 V, depending on the layer, so only the mean of many is a prediction. A state's shares are as the DFT code divides it among the atoms, and another division would give other shares.", "zero_of_the_shifts": "The blank only adds HfO₂ to HfO₂, which should shift nothing, yet its vacuum step lies 0.26 ± 0.05 V from that of the stack with no layer, for an unknown cause. So the zero of these shifts is unsure by about that much, and those from the blank were mostly more negative than the measured ones.", "threshold_shift_of_all_cells_V": {"mean": -0.295, "standard_error": 0.094, "cells": 126, "mean_from_the_stack_with_no_layer": -0.034}, "r2SCAN": {"vacuum_step_hafnia_less_silica_eV": 0.208, "slab_gap_eV": 3.996, "highest_filled_state_shares": {"Si": 0.0, "O": 0.95, "Hf": 0.05, "P": 0.0, "Lu": 0.0}, "lowest_empty_state_shares": {"Si": 0.26, "O": 0.68, "Hf": 0.01, "P": 0.0, "Lu": 0.05}, "threshold_shift_V": -1.475, "largest_force_left_eV_per_angstrom": 0.117, "dopants": {"Lu": {"effective_coordination_number": 4.98, "oxygen_bond_angstrom": 2.177, "share_of_its_oxygens_on_Si": 0.16, "share_of_its_oxygens_on_Hf": 0.37}, "P": {"effective_coordination_number": 3.93, "oxygen_bond_angstrom": 1.537, "share_of_its_oxygens_on_Si": 0.12, "share_of_its_oxygens_on_Hf": 0.31}}, "Si_O_Si_bridges": 46, "oxygens_on_one_Si": 4, "O_O_bonds": 0}, "structure_from_the_learned_potentials": {"cell_angstrom": [10.5, 10.5, 30.0], "elements": "Si O Si O O O O O O Si O O Si O O O Si O O O Si O O O Si O O O O O Si O Si Si Si Si Si Si O O O O O Si Si O O O Si O O Si O Si Si O O Si O Si O O O O Si O O O O O Si O O O O Hf O O O O Hf O O Hf O Hf Hf O O O O O Hf O Hf O Hf O Hf Hf Hf O Hf O Hf O Hf O Hf O O Hf O O Hf O Hf O O O O O O Hf Hf Hf Hf O O O O Hf O O O O O O O O O Hf O O O O P O Lu P Lu P O P O O O O Lu O O O O O Lu O O O", "tags": "110101100111101110000000111110101111000111001001001010011001101110010001122221121222121211112112111212122211222112112211121112211222222211112212111111111111111111111111", "positions_angstrom": [[8.987, 2.707, 11.697], [8.592, 1.98, 13.132], [9.562, 9.841, 6.685], [9.201, 8.487, 14.144], [8.583, 8.67, 6.077], [0.072, 2.548, 12.024], [2.468, 1.771, 12.197], [3.155, 3.699, 8.24], [9.185, 4.072, 5.98], [3.201, 5.314, 11.663], [2.822, 0.315, 10.056], [2.852, 9.613, 12.452], [7.763, 8.244, 9.907], [2.905, 9.26, 7.972], [1.227, 8.74, 10.042], [6.014, 3.221, 10.43], [2.66, 9.27, 9.551], [1.441, 1.63, 7.675], [7.373, 2.01, 6.159], [2.531, 6.176, 7.69], [7.741, 3.559, 6.611], [5.068, 5.57, 7.969], [2.299, 7.861, 5.749], [6.284, 1.317, 8.431], [3.268, 0.466, 11.595], [1.432, 2.864, 9.962], [0.088, 10.293, 11.996], [4.25, 4.2, 12.185], [6.854, 0.022, 13.219], [8.574, 0.166, 7.702], [5.994, 9.854, 12.004], [7.752, 3.458, 8.266], [3.714, 8.254, 12.021], [7.046, 2.483, 9.385], [5.77, 3.739, 11.979], [7.14, 1.549, 13.81], [7.122, 0.737, 7.174], [2.515, 6.272, 6.072], [0.587, 4.054, 7.695], [3.773, 8.393, 10.378], [6.125, 2.614, 13.093], [3.452, 5.551, 10.092], [2.121, 0.061, 5.771], [1.067, 1.28, 6.106], [8.017, 5.672, 11.825], [4.037, 5.784, 5.595], [10.129, 0.573, 5.772], [9.221, 8.899, 10.061], [3.575, 5.255, 8.524], [0.416, 9.106, 7.196], [6.572, 5.12, 12.272], [7.108, 8.424, 6.776], [8.809, 4.301, 11.437], [5.492, 5.781, 6.409], [1.964, 9.177, 6.646], [6.791, 9.3, 10.708], [4.893, 0.517, 11.624], [1.657, 3.068, 8.412], [7.347, 8.009, 8.335], [1.539, 2.985, 11.534], [7.817, 6.776, 10.659], [6.373, 9.893, 6.616], [3.227, 6.758, 12.381], [1.817, 4.514, 11.941], [10.496, 9.021, 11.06], [0.985, 2.749, 5.397], [1.237, 5.369, 5.524], [8.247, 1.981, 10.435], [6.233, 7.219, 6.143], [6.572, 4.59, 6.083], [0.334, 4.105, 6.095], [5.21, 8.547, 12.594], [9.05, 1.886, 18.67], [2.251, 8.155, 22.782], [0.488, 3.222, 24.597], [4.0, 7.042, 23.069], [5.745, 5.635, 22.583], [1.94, 9.248, 20.152], [1.169, 0.888, 18.535], [7.504, 0.415, 24.534], [5.751, 0.768, 20.302], [3.996, 3.226, 24.595], [0.494, 0.413, 24.54], [3.994, 1.791, 23.071], [6.097, 1.9, 18.641], [0.5, 7.039, 23.075], [9.034, 5.47, 20.477], [7.492, 3.225, 24.593], [4.014, 1.569, 21.024], [9.308, 6.886, 19.047], [8.484, 3.808, 15.712], [8.222, 4.464, 17.956], [9.242, 4.374, 24.17], [1.221, 0.134, 15.416], [5.825, 5.668, 20.409], [2.238, 0.378, 22.585], [9.198, 0.701, 20.347], [3.894, 6.328, 20.884], [7.404, 2.603, 17.144], [2.242, 4.374, 24.17], [2.313, 0.621, 20.297], [5.744, 2.906, 22.775], [0.613, 8.006, 19.296], [3.992, 5.666, 24.536], [0.49, 1.788, 23.068], [4.006, 8.474, 24.597], [7.697, 8.21, 19.097], [9.454, 9.364, 19.754], [5.745, 4.376, 24.164], [7.499, 8.474, 24.595], [5.75, 8.158, 22.774], [2.152, 5.361, 20.318], [0.614, 6.745, 20.974], [9.243, 5.634, 22.59], [0.457, 2.79, 18.801], [7.497, 6.97, 20.976], [9.253, 9.627, 24.166], [9.253, 8.156, 22.782], [5.647, 3.519, 16.766], [7.49, 1.509, 20.974], [5.475, 7.717, 15.472], [0.504, 8.471, 24.603], [7.831, 8.937, 17.293], [4.218, 2.75, 18.194], [2.18, 10.367, 17.046], [7.495, 1.79, 23.064], [5.753, 9.624, 24.165], [4.797, 4.564, 18.975], [1.238, 8.619, 17.423], [5.747, 0.382, 22.583], [7.491, 5.667, 24.542], [7.5, 7.042, 23.07], [3.996, 0.415, 24.539], [2.241, 2.902, 22.785], [9.248, 0.381, 22.579], [2.236, 5.63, 22.587], [1.699, 6.326, 18.685], [2.509, 4.628, 15.978], [3.724, 0.757, 18.737], [6.49, 9.564, 19.921], [0.494, 5.663, 24.547], [2.251, 9.624, 24.171], [2.439, 3.38, 19.3], [9.242, 2.909, 22.777], [2.935, 2.232, 16.572], [2.927, 7.828, 14.945], [4.039, 8.049, 15.948], [7.387, 4.418, 20.527], [1.547, 6.602, 16.302], [1.891, 3.234, 15.92], [0.51, 0.961, 13.719], [9.933, 7.326, 13.473], [10.462, 7.678, 12.048], [8.678, 5.071, 16.577], [6.273, 6.776, 18.745], [1.444, 2.782, 14.546], [8.753, 6.291, 13.145], [10.012, 5.746, 16.58], [7.547, 8.171, 15.504], [7.561, 6.108, 16.168], [3.772, 6.957, 17.037], [7.237, 1.478, 15.406], [0.146, 4.287, 20.12], [0.499, 6.699, 14.288], [5.506, 5.676, 17.153], [3.985, 9.472, 16.53], [0.659, 3.207, 16.878], [0.47, 1.585, 20.845]]}, "structure_after_r2SCAN": {"cell_angstrom": [10.5, 10.5, 30.0], "elements": "Si O Si O O O O O O Si O O Si O O O Si O O O Si O O O Si O O O O O Si O Si Si Si Si Si Si O O O O O Si Si O O O Si O O Si O Si Si O O Si O Si O O O O Si O O O O O Si O O O O Hf O O O O Hf O O Hf O Hf Hf O O O O O Hf O Hf O Hf O Hf Hf Hf O Hf O Hf O Hf O Hf O O Hf O O Hf O Hf O O O O O O Hf Hf Hf Hf O O O O Hf O O O O O O O O O Hf O O O O P O Lu P Lu P O P O O O O Lu O O O O O Lu O O O", "tags": "110101100111101110000000111110101111000111001001001010011001101110010001122221121222121211112112111212122211222112112211121112211222222211112212111111111111111111111111", "positions_angstrom": [[8.877, 2.737, 11.674], [8.494, 1.954, 13.091], [9.562, 9.841, 6.685], [9.05, 8.589, 14.002], [8.583, 8.67, 6.077], [-0.048, 2.52, 11.877], [2.404, 1.759, 12.153], [3.155, 3.699, 8.24], [9.185, 4.072, 5.98], [3.095, 5.277, 11.639], [2.704, 0.254, 10.053], [2.803, 9.559, 12.424], [7.721, 8.253, 9.885], [2.905, 9.26, 7.972], [1.192, 8.612, 9.977], [5.908, 3.256, 10.33], [2.619, 9.214, 9.546], [1.441, 1.63, 7.675], [7.373, 2.01, 6.159], [2.531, 6.176, 7.69], [7.741, 3.559, 6.611], [5.068, 5.57, 7.969], [2.299, 7.861, 5.749], [6.284, 1.317, 8.431], [3.16, 0.433, 11.587], [1.441, 2.874, 9.954], [0.064, 10.279, 11.82], [4.101, 4.106, 12.126], [6.791, 0.001, 13.112], [8.574, 0.166, 7.702], [5.906, 9.844, 11.92], [7.752, 3.458, 8.266], [3.665, 8.209, 12.01], [6.987, 2.503, 9.362], [5.633, 3.734, 11.884], [7.009, 1.529, 13.718], [7.122, 0.737, 7.174], [2.515, 6.272, 6.072], [0.587, 4.054, 7.695], [3.741, 8.349, 10.362], [6.056, 2.602, 12.952], [3.408, 5.547, 10.081], [2.121, 0.061, 5.771], [1.067, 1.28, 6.106], [7.825, 5.696, 11.782], [4.037, 5.784, 5.595], [10.129, 0.573, 5.772], [9.171, 8.924, 9.934], [3.575, 5.255, 8.524], [0.416, 9.106, 7.196], [6.36, 5.159, 12.156], [7.108, 8.424, 6.776], [8.66, 4.329, 11.481], [5.492, 5.781, 6.409], [1.964, 9.177, 6.646], [6.736, 9.311, 10.644], [4.794, 0.488, 11.568], [1.657, 3.068, 8.412], [7.347, 8.009, 8.335], [1.459, 2.965, 11.541], [7.73, 6.776, 10.59], [6.373, 9.893, 6.616], [3.2, 6.709, 12.364], [1.689, 4.519, 11.912], [10.438, 8.984, 10.936], [0.985, 2.749, 5.397], [1.237, 5.369, 5.524], [8.14, 1.997, 10.429], [6.233, 7.219, 6.143], [6.572, 4.59, 6.083], [0.334, 4.105, 6.095], [5.184, 8.514, 12.544], [8.528, 1.853, 18.333], [1.673, 8.117, 22.416], [-0.09, 3.183, 24.231], [3.422, 7.003, 22.702], [5.168, 5.596, 22.217], [1.405, 9.253, 19.771], [0.666, 0.902, 18.198], [6.926, 0.376, 24.168], [5.182, 0.676, 19.976], [3.418, 3.187, 24.229], [-0.084, 0.374, 24.173], [3.416, 1.752, 22.704], [5.585, 1.842, 18.346], [-0.078, 7.0, 22.709], [8.471, 5.434, 20.101], [6.914, 3.186, 24.227], [3.465, 1.578, 20.659], [8.774, 6.857, 18.678], [8.044, 3.766, 15.406], [7.864, 4.442, 17.656], [8.664, 4.336, 23.804], [0.928, 0.106, 15.224], [5.265, 5.664, 20.043], [1.66, 0.34, 22.219], [8.64, 0.655, 20.017], [3.33, 6.322, 20.53], [6.979, 2.587, 16.971], [1.664, 4.335, 23.804], [1.755, 0.622, 19.984], [5.166, 2.868, 22.409], [0.059, 7.982, 18.969], [3.414, 5.627, 24.17], [-0.088, 1.75, 22.702], [3.428, 8.435, 24.231], [7.165, 8.168, 18.718], [8.904, 9.334, 19.387], [5.167, 4.337, 23.798], [6.922, 8.436, 24.228], [5.172, 8.12, 22.407], [1.601, 5.316, 19.994], [0.054, 6.726, 20.617], [8.665, 5.596, 22.223], [-0.055, 2.788, 18.466], [6.947, 6.949, 20.603], [8.675, 9.588, 23.8], [8.676, 8.118, 22.415], [5.214, 3.474, 16.489], [6.922, 1.445, 20.608], [5.044, 7.618, 15.254], [-0.073, 8.433, 24.236], [7.34, 8.872, 16.898], [3.758, 2.728, 17.903], [1.788, 10.276, 16.881], [6.917, 1.752, 22.698], [5.175, 9.585, 23.799], [4.247, 4.555, 18.632], [0.756, 8.566, 17.128], [5.169, 0.343, 22.217], [6.913, 5.628, 24.176], [6.922, 7.003, 22.703], [3.419, 0.376, 24.172], [1.663, 2.864, 22.419], [8.67, 0.343, 22.212], [1.658, 5.592, 22.221], [1.144, 6.273, 18.359], [2.157, 4.608, 15.687], [3.206, 0.689, 18.428], [5.932, 9.491, 19.54], [-0.084, 5.625, 24.181], [1.673, 9.585, 23.804], [1.904, 3.344, 18.998], [8.664, 2.87, 22.41], [2.534, 2.217, 16.284], [2.535, 7.848, 14.717], [3.63, 8.035, 15.737], [6.813, 4.4, 20.139], [1.154, 6.567, 16.103], [1.517, 3.226, 15.638], [0.113, 0.904, 13.609], [9.71, 7.382, 13.347], [10.226, 7.659, 11.905], [8.246, 5.036, 16.243], [5.774, 6.72, 18.361], [1.084, 2.769, 14.257], [8.435, 6.422, 13.106], [9.56, 5.744, 16.21], [7.142, 8.095, 15.116], [7.101, 6.043, 15.845], [3.311, 6.961, 16.826], [6.98, 1.394, 15.295], [-0.4, 4.258, 19.802], [0.26, 6.66, 14.082], [5.017, 5.628, 16.764], [3.632, 9.45, 16.317], [0.256, 3.22, 16.549], [-0.104, 1.561, 20.492]]}, "run_times": ["melt and quench of 2 cells with the learned potential PET-MAD, 64 runs (168 atoms): 2,691 to 5,800 s each on 4 vCPUs (AMD EPYC, Intel Xeon).", "r²SCAN relaxation, 128 runs (168 atoms): 142 to 1,393 s each on 16 vCPUs (AMD EPYC, Intel Xeon).", "HSE06 single point, 4 runs (168 atoms): 432 to 876 s each on 16 vCPUs (AMD EPYC, Intel Xeon)."]}